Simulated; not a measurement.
{"material": "P4₂/mnm TaO₂(100) on P-6m2 LiPd(0001)", "family": "joints between two conductors", "design": {"substrate": "LiPd", "film": "TaO2", "fit": 1}, "method": "One abrupt interface between two stoichiometric slabs in vacuum, at 0 K, with the film strained to the substrate. Indices are on the axes of each space group's standard setting. Each crystal was relaxed beforehand in r²SCAN+rVV10 in VASP. The learned potential PET-MAD ranked its faces and endings, and with D3 chose the arrangement, and but for magnetic metals and some other magnets set the film's thinning and inner displacements and each slab's far face, which DFT holds as they are. r²SCAN+rVV10 in our DFT code (PAW, 480 eV, dipole correction) relaxed up to 6 Å on each side of the interface, and the same atoms of each slab alone, for up to three pairs of endings. The values are those of the pair with the highest work of separation less the cost of its two cuts, which is the potential's less what the bare slabs gain in DFT. That pair's bare film is then compared, by its shape, with a table, made once beforehand, of the substrates that this library's calculations relaxed for the same cut of its face. Here the most like of them lies clearly above the lowest in a cell that tiles this one, of those with no more paired anions. So the film is also started from that lowest slab, strained to fit, and relaxed and run in the same way as the search's. It ends 0.06 J/m² lower, so the work of separation, the film's bare levels and the contact potential are that film's.", "check_against_measurements": {"summary": "The works were compared with published values for 30 pairs. The 6 pairs of solid elements, whose values rest on estimated surface energies, were 0.27 J/m² off (root mean square), but the 24 of a metal on a carbide, nitride or boride, mostly measured as liquid drops and then raised by 28% (the median by which the solid metals' calculated surface energies exceed their liquids' measured surface tensions), were 1.3 J/m² too high on average, and their differences hardly beat predicting none (1.15 against 1.26 J/m²). The work functions of 41 faces, nearly all of elements, were 0.31 eV off, and 0.11 eV too low on average. Works between other compounds, and the distance, are unchecked. About a fifth of the library was added after this comparison: most of its magnets, ordered alloys and semimetals, every crystal of over 24 atoms, and those with Pr, Nd or a noble gas.", "properties": {"work of separation": {"bar": "missed, with an error in a change of 1.18 J/m², against a bar of 0.45 and 1.44 for predicting no change", "least_change_taken_as_resolved": "1.45 J/m²"}, "contact potential": {"bar": "missed, with an error in a change of 0.41 eV, against a bar of 0.30 and 0.82 for predicting no change", "least_change_taken_as_resolved": "0.45 eV"}}}, "warnings": ["Nothing tests how far the two crystals would react in time, or whether this interface could be grown. Other faces, endings or oxygen contents can give very different values."], "caution": "Some of these results are doubtful; see the notes after them.", "substrate": {"formula": "LiPd", "space_group": "P-6m2", "lattice_lengths_A": [2.76, 2.76, 4.127], "face": "(0001)", "cells_in_the_ending": 1, "outer_planes_before_relaxing": "Li, Pd at 2.1 Å", "on_the_relaxed_bare_face": "each element's outermost atom lies at a depth of 0.0 Å for Li and 1.9 Å for Pd", "bare_work_function_eV": 3.72}, "film": {"formula": "TaO2", "space_group": "P4_2/mnm", "lattice_lengths_A": [4.948, 4.948, 2.853], "face": "(100)", "cells_in_the_ending": 1, "outer_planes_before_relaxing": "O, Ta at 1.1 Å, O at 2.1 Å, O at 2.5 Å", "on_the_relaxed_bare_face": "each element's outermost atom lies at a depth of 0.0 Å for O and 1.0 Å for Ta", "note": "The lattice lengths are the unstrained crystal's, and the bare levels the strained film's.", "bare_work_function_eV": 4.28}, "fit": "6 cells of TaO₂(100) on 13 of LiPd(0001), with [01-3] along [7-5-20], in 85.8 Å² and 168 atoms; the film is strained by +0.7% and +0.6% in the plane and −0.8% along its normal", "values": {"work_of_separation_J_per_m2": 1.69, "shortest_distance_across_A": 1.84, "contact_potential_eV": 0.56}, "standard_errors": {}, "definitions": {"work_of_separation_J_per_m2": "The energy to part the interface into two relaxed slabs, with the film still strained.", "shortest_distance_across_A": "The shortest distance between an atom of the substrate and one of the film.", "contact_potential_eV": "The film's work function less the substrate's, on the bare faces that join."}, "search": ["the learned potential PET-MAD, with D3's dispersion, relaxed 32 placings of 2 pairs of endings, and has a work of separation of 1.85 J/m² for this one, against its own bare slabs", "LiPd ends, before relaxing and in one cell of its face, in Li, Pd at 2.1 Å", "TaO₂ ends, before relaxing and in one cell of its face, in O, Ta at 1.1 Å, O at 2.1 Å, O at 2.5 Å"], "other_endings": ["with LiPd ending in Pd, Li at 2.1 Å, the search's own cells rank 0.63 J/m² behind in the same DFT, and that pair was taken no further"], "bonding": "shortest distance across 1.84 Å (O–Li, the film's atom first); contacts within 1.17 times their covalent radii and 0.7 Å of both atoms' shortest: O–Li 21.0 per nm² at 1.84–2.11 Å", "structure": {"cell_A": [[-2.76, 9.562, 0.0], [-6.901, -7.171, 0.0], [0.0, 0.0, 38.4]], "symbols": "Pd Li Pd Li Pd Li Pd Li Pd Li Pd Li Pd Li Pd Li Pd Li Pd Li Pd Li Pd Li Pd Li Pd Li Pd Li Pd Li Pd Li Pd Li Pd Li Pd Li Pd Li Pd Li Pd Li Pd Li Pd Li Pd Li Pd Li Pd Li Pd Li Pd Li Pd Li Pd Li Pd Li Pd Li Pd Li Pd Li Pd Li Pd Li Pd Li O Ta O O Ta O O Ta O O Ta O O Ta O O Ta O O Ta O O Ta O O Ta O O Ta O O Ta O O Ta O O Ta O O Ta O O Ta O O Ta O O Ta O O Ta O O Ta O O Ta O O Ta O O Ta O O Ta O O Ta O O Ta O O Ta O O Ta O O Ta O O Ta O O Ta O", "substrate_atoms": 78, "positions_from_the_learned_potential_A": [[-5.52, -3.19, 7.37], [-5.52, -4.79, 9.35], [-5.52, -3.19, 11.43], [-5.5, -4.8, 13.45], [-5.5, -3.2, 15.44], [-5.29, -4.82, 17.39], [-6.9, -0.8, 7.37], [-6.9, -2.4, 9.35], [-6.9, -0.79, 11.43], [-6.91, -2.4, 13.46], [-6.88, -0.8, 15.48], [-6.83, -2.45, 17.38], [-8.28, 1.59, 7.37], [-8.28, -0.01, 9.35], [-8.28, 1.6, 11.43], [-8.3, -0.01, 13.45], [-8.28, 1.58, 15.46], [-8.3, -0.18, 17.39], [-4.14, -0.8, 7.37], [-4.14, -2.4, 9.35], [-4.14, -0.79, 11.43], [-4.12, -2.37, 13.46], [-4.14, -0.79, 15.63], [-4.22, -2.46, 17.59], [-5.52, 1.59, 7.37], [-5.52, -0.01, 9.35], [-5.52, 1.6, 11.43], [-5.51, -0.0, 13.48], [-5.52, 1.56, 15.58], [-5.67, -0.24, 17.89], [-6.9, 3.98, 7.37], [-6.9, 2.38, 9.35], [-6.9, 3.99, 11.43], [-6.88, 2.37, 13.44], [-6.89, 3.91, 15.47], [-6.97, 1.89, 17.65], [-2.76, 1.59, 7.37], [-2.76, -0.01, 9.35], [-2.76, 1.6, 11.43], [-2.79, 0.01, 13.43], [-2.75, 1.63, 15.39], [-2.62, 0.21, 17.33], [-4.14, 3.98, 7.37], [-4.14, 2.38, 9.35], [-4.14, 3.99, 11.43], [-4.17, 2.4, 13.44], [-4.14, 4.0, 15.45], [-4.06, 2.42, 17.39], [-5.52, 6.37, 7.37], [-5.52, 4.77, 9.35], [-5.52, 6.38, 11.43], [-5.53, 4.8, 13.45], [-5.53, 6.38, 15.53], [-5.52, 4.7, 17.42], [-6.9, -5.58, 7.37], [-2.76, 9.55, 9.35], [-6.9, -5.58, 11.43], [-6.89, -7.14, 13.43], [-6.92, -5.52, 15.55], [-9.62, 2.41, 17.3], [-1.38, 3.98, 7.37], [-1.38, 2.38, 9.35], [-1.38, 3.99, 11.43], [-1.36, 2.41, 13.45], [-1.42, 4.02, 15.6], [-1.44, 2.52, 17.66], [-2.76, 6.37, 7.37], [-2.76, 4.77, 9.35], [-2.76, 6.38, 11.43], [-2.75, 4.77, 13.46], [-2.79, 6.37, 15.52], [-2.98, 4.91, 17.84], [-1.38, -0.8, 7.37], [-4.14, 7.16, 9.35], [-1.38, -0.79, 11.43], [-4.13, 7.15, 13.44], [-1.39, -0.78, 15.35], [-4.13, 7.45, 17.42], [-4.47, -4.54, 31.03], [-5.23, -3.26, 29.79], [-6.78, -6.94, 29.06], [-6.19, -4.24, 28.48], [-5.93, -6.05, 27.42], [-0.86, 1.29, 26.43], [-4.96, -5.05, 26.03], [-5.26, -3.28, 24.97], [-0.03, 0.08, 23.9], [-6.15, -4.29, 23.54], [-6.02, -6.06, 22.49], [-0.89, 1.27, 21.34], [-5.16, -5.25, 20.8], [-5.2, -3.3, 20.26], [-0.94, -0.65, 18.65], [-1.02, -0.95, 31.03], [-1.78, 0.33, 29.79], [-3.33, -3.35, 29.06], [-2.74, -0.66, 28.48], [-2.48, -2.46, 27.42], [-4.31, -2.29, 26.43], [-1.51, -1.46, 26.03], [-1.81, 0.31, 24.97], [-3.48, -3.5, 23.91], [-2.82, -0.71, 23.47], [-5.2, 7.01, 22.53], [-4.3, -2.22, 21.51], [-1.64, -1.62, 20.92], [-1.93, 0.24, 20.16], [-4.07, -4.06, 18.74], [-5.16, 3.03, 31.03], [-5.92, 4.31, 29.79], [-7.47, 0.63, 29.06], [-6.88, 3.33, 28.48], [-6.62, 1.52, 27.42], [-8.45, 1.69, 26.43], [-5.65, 2.52, 26.03], [-5.95, 4.29, 24.97], [-7.62, 0.49, 23.93], [-6.94, 3.28, 23.47], [-6.64, 1.41, 22.49], [-8.43, 1.69, 21.43], [-5.73, 2.4, 20.95], [-5.99, 4.27, 20.17], [-7.38, 0.51, 18.87], [-8.61, -0.55, 31.03], [-2.47, 7.9, 29.79], [-4.02, 4.22, 29.06], [-3.43, 6.91, 28.48], [-3.17, 5.11, 27.42], [-5.0, 5.28, 26.43], [-2.2, 6.11, 26.03], [-2.5, 7.88, 24.97], [-4.15, 4.07, 23.95], [-3.51, 6.94, 23.61], [-3.25, 5.2, 22.58], [-4.95, 5.23, 21.43], [-2.26, 6.11, 21.15], [-2.49, 7.84, 20.03], [-4.55, 3.65, 18.79], [-3.09, 1.04, 31.03], [-3.85, 2.32, 29.79], [-5.4, -1.36, 29.06], [-4.81, 1.34, 28.48], [-4.55, -0.47, 27.42], [-6.38, -0.3, 26.43], [-3.58, 0.53, 26.03], [-3.88, 2.3, 24.97], [-5.53, -1.51, 23.93], [-4.85, 1.34, 23.55], [-4.72, -0.41, 22.53], [-6.44, -0.35, 21.42], [-3.77, 0.43, 20.91], [-3.82, 2.39, 20.27], [-5.79, -1.93, 18.89], [-6.54, -2.55, 31.03], [-7.3, -1.26, 29.79], [-1.95, 2.23, 29.06], [-8.26, -2.25, 28.48], [-1.1, 3.11, 27.42], [-2.93, 3.29, 26.43], [-7.03, -3.06, 26.03], [-7.33, -1.28, 24.97], [-2.08, 2.09, 23.89], [-8.29, -2.35, 23.52], [-0.99, 3.01, 22.51], [-2.83, 3.4, 21.51], [-7.1, -3.11, 20.92], [-7.53, -1.2, 19.97], [-2.73, 1.52, 18.74]], "relaxed_positions_A": [[-5.52, -3.19, 7.37], [-5.52, -4.79, 9.35], [-5.52, -3.19, 11.43], [-5.51, -4.78, 13.46], [-5.52, -3.21, 15.52], [-5.33, -4.84, 17.59], [-6.9, -0.8, 7.37], [-6.9, -2.4, 9.35], [-6.9, -0.79, 11.43], [-6.92, -2.4, 13.48], [-6.89, -0.81, 15.52], [-6.88, -2.46, 17.56], [-8.28, 1.59, 7.37], [-8.28, -0.01, 9.35], [-8.28, 1.6, 11.43], [-8.31, -0.01, 13.47], [-8.28, 1.58, 15.51], [-8.31, -0.12, 17.46], [-4.14, -0.8, 7.37], [-4.14, -2.4, 9.35], [-4.14, -0.79, 11.43], [-4.14, -2.37, 13.48], [-4.15, -0.8, 15.62], [-4.29, -2.42, 17.63], [-5.52, 1.59, 7.37], [-5.52, -0.01, 9.35], [-5.52, 1.6, 11.43], [-5.53, 0.0, 13.48], [-5.53, 1.56, 15.62], [-5.7, -0.17, 17.85], [-6.9, 3.98, 7.37], [-6.9, 2.38, 9.35], [-6.9, 3.99, 11.43], [-6.9, 2.38, 13.47], [-6.9, 3.92, 15.55], [-7.02, 2.04, 17.76], [-2.76, 1.59, 7.37], [-2.76, -0.01, 9.35], [-2.76, 1.6, 11.43], [-2.78, 0.01, 13.45], [-2.76, 1.6, 15.45], [-2.6, 0.08, 17.48], [-4.14, 3.98, 7.37], [-4.14, 2.38, 9.35], [-4.14, 3.99, 11.43], [-4.17, 2.4, 13.46], [-4.14, 3.98, 15.5], [-4.06, 2.43, 17.51], [-5.52, 6.37, 7.37], [-5.52, 4.77, 9.35], [-5.52, 6.38, 11.43], [-5.54, 4.79, 13.47], [-5.54, 6.38, 15.55], [-5.5, 4.75, 17.5], [-6.9, -5.58, 7.37], [-2.76, 9.55, 9.35], [-6.9, -5.58, 11.43], [-6.91, -7.15, 13.45], [-6.9, -5.55, 15.56], [-9.66, 2.45, 17.47], [-1.38, 3.98, 7.37], [-1.38, 2.38, 9.35], [-1.38, 3.99, 11.43], [-1.38, 2.4, 13.48], [-1.41, 4.0, 15.61], [-1.45, 2.42, 17.63], [-2.76, 6.37, 7.37], [-2.76, 4.77, 9.35], [-2.76, 6.38, 11.43], [-2.77, 4.76, 13.47], [-2.79, 6.34, 15.55], [-2.93, 4.82, 17.96], [-1.38, -0.8, 7.37], [-4.14, 7.16, 9.35], [-1.38, -0.79, 11.43], [-4.14, 7.16, 13.46], [-1.39, -0.79, 15.42], [-4.09, 7.38, 17.53], [-4.28, -4.31, 31.13], [-5.04, -3.03, 29.89], [-6.59, -6.71, 29.15], [-6.0, -4.02, 28.58], [-5.75, -5.83, 27.51], [-0.67, 1.52, 26.53], [-4.78, -4.82, 26.13], [-5.07, -3.05, 25.06], [0.17, 0.25, 24.01], [-5.98, -4.08, 23.67], [-5.87, -5.82, 22.62], [-0.68, 1.52, 21.5], [-4.88, -5.01, 21.09], [-5.04, -3.11, 20.34], [-1.1, -0.76, 18.69], [-0.83, -0.73, 31.13], [-1.59, 0.56, 29.89], [-3.14, -3.13, 29.15], [-2.55, -0.43, 28.58], [-2.3, -2.24, 27.51], [-4.12, -2.07, 26.53], [-1.33, -1.24, 26.13], [-1.62, 0.53, 25.06], [-3.3, -3.3, 23.96], [-2.63, -0.48, 23.63], [-5.02, 7.29, 22.62], [-4.08, -1.98, 21.5], [-1.35, -1.24, 21.17], [-1.69, 0.52, 20.17], [-3.97, -3.94, 18.79], [-4.97, 3.26, 31.13], [-5.73, 4.54, 29.89], [-7.28, 0.86, 29.15], [-6.69, 3.55, 28.58], [-6.44, 1.74, 27.51], [-8.26, 1.92, 26.53], [-5.47, 2.74, 26.13], [-5.76, 4.52, 25.06], [-7.44, 0.73, 24.04], [-6.75, 3.47, 23.6], [-6.41, 1.63, 22.58], [-8.18, 1.94, 21.51], [-5.45, 2.69, 21.09], [-5.81, 4.55, 20.28], [-7.28, 0.59, 18.9], [-8.42, -0.33, 31.13], [-2.28, 8.12, 29.89], [-3.83, 4.44, 29.15], [-3.24, 7.14, 28.58], [-2.99, 5.33, 27.51], [-4.81, 5.5, 26.53], [-2.02, 6.33, 26.13], [-2.31, 8.1, 25.06], [-3.98, 4.32, 24.04], [-3.37, 7.16, 23.74], [-3.04, 5.44, 22.68], [-4.72, 5.55, 21.44], [-2.07, 6.47, 21.33], [-2.31, 8.2, 20.1], [-4.45, 3.81, 18.89], [-2.9, 1.26, 31.13], [-3.66, 2.55, 29.89], [-5.21, -1.14, 29.15], [-4.62, 1.56, 28.58], [-4.37, -0.25, 27.51], [-6.19, -0.08, 26.53], [-3.4, 0.75, 26.13], [-3.69, 2.53, 25.06], [-5.35, -1.33, 23.99], [-4.66, 1.55, 23.68], [-4.53, -0.18, 22.62], [-6.22, -0.09, 21.44], [-3.46, 0.7, 21.15], [-3.54, 2.58, 20.33], [-5.72, -1.8, 18.95], [-6.35, -2.32, 31.13], [-7.11, -1.04, 29.89], [-1.76, 2.45, 29.15], [-8.07, -2.03, 28.58], [-0.92, 3.34, 27.51], [-2.74, 3.51, 26.53], [-6.85, -2.83, 26.13], [-7.14, -1.06, 25.06], [-1.93, 2.35, 24.01], [-8.11, -2.1, 23.65], [-0.81, 3.24, 22.62], [-2.64, 3.68, 21.57], [-6.92, -2.84, 21.09], [-7.42, -0.98, 20.09], [-2.77, 1.54, 18.7]], "largest_force_eV_per_A": 0.05}, "notes_on_the_results": {"warnings": ["The joined cell has rearranged, moving an atom of O in TaO₂ by 1.7 Å, and another search could end elsewhere.", "The joined cell is the search's own, and wasn't started again from the lower bare film, so it may not be the lowest. A lower one would have a higher work, and could have another line-up and dipole.", "The comparison with measurements had each search's own bare slabs and joined cell, so it doesn't test a work that is found this way."]}, "run_times": ["structure search with the learned potential PET-MAD and D3 (168 atoms): 265 s on 16 vCPUs (Intel Xeon).", "r²SCAN+rVV10 relaxation of a slab in our DFT code, 5 runs (78 to 168 atoms): 39 to 1,041 s each on 16 vCPUs (AMD EPYC).", "r²SCAN+rVV10 single point of a slab in our DFT code, 5 runs (78 to 168 atoms): 58 to 433 s each on 16 vCPUs (AMD EPYC).", "r²SCAN+rVV10 relaxation of the film that starts from the table's slab in our DFT code (90 atoms): 141 s on 16 vCPUs (Intel Xeon).", "r²SCAN+rVV10 single point of the film that starts from the table's slab in our DFT code (90 atoms): 82 s on 16 vCPUs (Intel Xeon)."]}